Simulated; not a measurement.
{"formula": "Mn3PS8", "space_group": "R-3m", "property": "magnetic ordering temperature, exchange couplings and magnons", "method": {"name": "r²SCAN+rVV10 fit to collinear orders' energies, with a classical Monte Carlo", "program": "The DFT code and UppASD 6.0.2", "known_error": "On insulators in our tests, it came within a quarter of the measured ordering temperature for 8 of 17, and was mostly too high."}, "notes": ["The couplings are from the energies of collinear orders, with the relaxed crystal held. 14 runs were made, in cells of up to 24 atoms. The k-meshes have 48 to 108 points.", "The magnons are from linear spin-wave theory without anisotropy.", "The Curie–Weiss temperature is much rougher than an ordering temperature, and can have the wrong sign where couplings compete.", "A coupling's neighbours are the number of such pairs that an atom of its first site has, on average.", "With the same couplings, quantum spins S would have mean-field and Curie–Weiss temperatures (S + 1)/S times as large as these classical ones.", "For Cr, Mn, Fe and Ni, r²SCAN's couplings are about 1.2 to 2.2 times too strong (judging by Alaei et al., arXiv:2504.15764). Classical spins order too low, which partly hides that in the temperature.", "The remaining notes are on the crystal's structure and ground state.", "Without a U, the gap in r²SCAN+rVV10 of a compound with moments on an open d shell can be several times too narrow.", "r²SCAN+rVV10 can choose the wrong magnetic order, or give one to a crystal that really has none."], "caution": "Some of these results are doubtful; see the notes after them.", "values": {"neel_temperature_K": 278, "mean_field_temperature_K": 465, "curie_weiss_temperature_K": 442, "model_keeps_the_order": true, "magnon_bandwidth_meV": 155, "fastest_magnon_speed_km_per_s": 6.4, "slowest_magnon_speed_km_per_s": 1.9, "mean_spins_with_what_they_induce_μB": {"Mn": 2.7}, "chief_couplings": [{"pair": "Mn–Mn", "distance_Å": 3.33, "neighbours": 4, "spins": "parallel", "J_meV": 18.8}, {"pair": "Mn–Mn", "distance_Å": 5.77, "neighbours": 4, "spins": "parallel", "J_meV": 15.0}, {"pair": "Mn–Mn", "distance_Å": 6.05, "neighbours": 4, "spins": "opposed", "J_meV": -0.26}, {"pair": "Mn–Mn", "distance_Å": 6.66, "neighbours": 2, "spins": "parallel", "J_meV": 12.0}, {"pair": "Mn–Mn", "distance_Å": 6.66, "neighbours": 4, "spins": "parallel", "J_meV": -10.5}, {"pair": "Mn–Mn", "distance_Å": 6.9, "neighbours": 4, "spins": "opposed", "J_meV": -0.49}]}, "structure": {"cell": {"a": 6.658, "c": 17.195}, "sites": [["Mn", "9d", 0.5, 0, 0.5], ["P", "3b", 0, 0, 0.5], ["S", "6c", 0, 0, 0.2434], ["S", "18h", 0.1642, 0.8358, 0.5744]], "relaxed_in": "r²SCAN+rVV10", "starting_structure": "a calculated one from the Alexandria database"}, "ground_state": {"method": "r²SCAN+rVV10", "program": "dft", "energy_above_hull_meV_per_atom": 29, "magnetic_order": "antiferromagnetic"}, "notes_on_the_results": {"notes": ["Some of its fitted couplings may be false, so none of these values can be relied on.", "They are fitted to E = −Σ J e·e over pairs of unit vectors, so a positive J favours parallel spins. There are 7 couplings, out to 6.9 Å, which take in those of longer bonds. Of the couplings, 1 is too small to tell from none, and taken as none. The fit misses the energies by 0.35 meV per spin, where those energies span 93 meV per spin.", "All of one atom's couplings add up to: Mn +120 meV. In such a sum each counts as positive where it favours this order. In the model, parallel spins lie 3.0 meV per spin above this order, with the structure held.", "In the model this order is stable against every small turn, so no spiral, canting or other order lies lower.", "The fit has strong couplings of opposite signs at about 6.7 Å. They may stand in for a longer bond that it lacks, in which case its ordering temperature and magnons may be far off."]}, "run_times": {"this_property": ["r²SCAN+rVV10 single point, 13 runs (spin-polarised): from 7 s (24 atoms, 49 k-points) to 22 s (24 atoms, 64 k-points) on 16 vCPUs (AMD EPYC), summing to 3.1 min.", "r²SCAN+rVV10 single point (12 atoms, 108 k-points, spin-polarised): 11 s on 4 vCPUs (AMD EPYC).", "UppASD, classical Heisenberg Monte Carlo temperature scan with the model's ground state and spin waves (6 spins and 66 couplings per cell, supercells of some thousands of spins): 47 s on 16 vCPUs (AMD EPYC).", "Together these used 63 vCPU-minutes."]}}